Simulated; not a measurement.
{"formula": "Li5TlO4", "space_group": "P4_2/nmc", "property": "point defect", "of": {"defect": "N on O's site", "site": ["O", "8g", 0.25, 0.6359, 0.0238]}, "method": {"name": "HSE06 supercell at one k-point, with the atoms held where r²SCAN left them after a search in PBEsol, and corrected for its size", "program": "VASP 6.6.1, with our DFT code for the band gap and the permittivities, and pydefect 0.10.1 for the correction", "known_error": "Only two deep acceptors' levels were checked, which were 0.06 and 0.13 eV deeper than measured; it binds localised holes less deeply than our study in r²SCAN, by up to 2 eV in the widest gaps."}, "notes": ["In such a compound of Tl, HSE06's gap may be too wide as well as too narrow, and the levels' depths err with it.", "The remaining notes are on the crystal's structure and ground state.", "The gap in r²SCAN is typically 20 to 30% too narrow, by our tests."], "caution": "Some of these results are doubtful; see the notes after them.", "structure": {"origin_choice": 2, "cell": {"a": 13.197, "c": 4.707}, "sites": [["Li", "2a", 0.75, 0.25, 0.75], ["Li", "2b", 0.75, 0.25, 0.25], ["Li", "4d", 0.25, 0.25, 0.1543], ["Li", "8f", -0.0113, 0.0113, 0.25], ["Li", "8f", 0.1204, 0.8796, 0.25], ["Li", "16h", 0.11, 0.1413, 0.6849], ["Tl", "8g", 0.25, 0.5231, 0.7113], ["O", "8g", 0.25, 0.1338, 0.9117], ["O", "8g", 0.25, 0.6359, 0.0238], ["O", "16h", 0.0101, 0.1143, 0.9699]], "relaxed_in": "r²SCAN", "starting_structure": "a measured one from the Crystallography Open Database"}, "values": {"host_band_gap_eV": 3.3, "stable_charges": null, "transition_levels": [{"charges": "+3/+1", "above_valence_band_eV": null, "below_conduction_band_eV": null}, {"charges": "+1/0", "above_valence_band_eV": 1.35, "below_conduction_band_eV": 1.95}, {"charges": "0/-1", "above_valence_band_eV": 2.57, "below_conduction_band_eV": 0.73}]}, "ground_state": {"method": "r²SCAN", "program": "our DFT code", "energy_above_hull_meV_per_atom": 0, "magnetic_order": "none"}, "notes_on_the_results": {"notes": ["Charges from +3 to −1 were calculated, in a supercell of 160 atoms whose images lie 9.4 Å apart. There, at one mean-value k-point, away from Γ, VASP relaxed 21 defect structures with PBEsol, and then, with r²SCAN, the best at each charge that the defect held. A relaxation stops, often at its first step in the second functional, once it is predicted to gain under 4 meV more in the first or 8 meV in the second, and that gain is counted. One that runs out of steps may have up to 50 meV left. The size correction (after Kumagai and Oba) uses a static permittivity of 9.1 to 12.4 by axis. Of three sites it is on the one that is lowest at a charge of −1, by 0.34 and 0.47 eV in PBEsol. Its other charges were started only there, and on another site its levels may differ.", "VASP then ran HSE06 on five of the defect's structures and on the perfect cell, with the atoms held. Those are the states that were stable in r²SCAN or might become so, and the hybrid hasn't tested any other charge. The valence-band top is the perfect cell's highest level, moved by r²SCAN's step from its k-point to the true top, and the gap of 3.3 eV is HSE06's by our DFT code. These values leave out spin–orbit coupling, which hardly changes the ground state's gap.", "As the Fermi level rises through the gap, the defect's charge seems to go from +3 to +1, then 0, then −1. (+3/+1) isn't settled: at a charge of +2, its electron might trap itself in so polar a crystal, and no distortion that would trap it was calculated. Whatever that state's energy, the charges +3 and +1 cross 1.11 eV above the valence-band top and 2.19 eV below the conduction-band bottom. The charge of +1 may not be stable at all, since the state at a charge of +2 may lie lower. (+1/0) lies 1.35 eV above the valence-band top and 1.95 eV below the conduction-band bottom. (0/−1) lies 2.57 eV above the valence-band top and 0.73 eV below the conduction-band bottom.", "Counting from the valence-band top, the study from r²SCAN's energies, in the same gap, has (+3/+1) unsettled at 0.97 eV; (+1/0) unsettled at 1.54 eV; (0/−1) at 2.21 eV. That study's energy at a charge of 0 isn't plain r²SCAN's, whose self-interaction tends to spread a carrier. The trapped hole's energy is taken from its orbital, as calculated in the same structure without that carrier.", "At a charge of −1, it has 4 Li at 1.84 to 2.03 Å and 1 Tl at 2.07 Å, where O had 4 Li at 1.84 to 2.02 Å and 1 Tl at 2.09 Å. At a charge of 0, with one unpaired electron and 83% of the atoms' spin on one N, it has 4 Li at 1.91 to 2.10 Å and 1 Tl at 2.07 Å, where O had 4 Li at 1.84 to 2.02 Å and 1 Tl at 2.09 Å. At a charge of +1, with two unpaired electrons and 61% of the atoms' spin on one N, one O and one Tl, it has 1 O at 1.32 Å, 2 Li at 2.07 to 2.17 Å and 1 Tl at 2.23 Å, where O had 4 Li at 1.84 to 2.02 Å and 1 Tl at 2.09 Å (of which 2 Li are now 2.07 to 2.80 Å away), and lies 0.3 Å off the site, and one O atom has moved 2.1 Å towards the defect's site. At a charge of +3, it has 2 O at 1.40 to 1.46 Å, 1 Li at 1.90 Å and 1 Tl at 2.26 Å, where O had 4 Li at 1.84 to 2.02 Å and 1 Tl at 2.09 Å (of which 3 Li are now 2.14 to 3.34 Å away), and lies 1.1 Å off the site, and one O atom has moved 2.0 Å towards the defect's site.", "At a charge of 0, HSE06 leaves a force of 0.8 eV/Å, net of any in the perfect cell, on an atom, so that state might gain up to some tenths of an eV by relaxing. With self-interaction taken out, the study in r²SCAN traps a hole 2.21 eV from the valence-band top, at a charge of 0. Methods can differ by half an eV or more on such a carrier, even on one structure.", "No charge more positive than +3 was calculated, though it may reach one, so a level may be missing. Each charge's spin was chosen at a k-point that splits degenerate levels, and in PBEsol unless another came close there, so a higher one may be the true one. Only the nearest neighbours are listed, so longer bonds may be left out."]}, "run_times": {"this_property": ["Our DFT code, HSE06 single point with band energies (80 atoms, 12 k-points, bands at 2 k-points): 6.7 min on 32 vCPUs (Intel Xeon).", "Our DFT code, r²SCAN single point with band energies (80 atoms, 32 k-points, bands at 4 k-points): 31 s on 16 vCPUs (Intel Xeon).", "Our DFT code, r²SCAN DFPT Γ-point phonons, permittivity and Born charges with their ground state (80 atoms, 16 k-points, further k-points of its own for the field's response): 6.9 min on 16 vCPUs (Intel Xeon).", "pydefect, finite-size charge corrections, 34 runs: 2 to 10 s each on 4 vCPUs, summing to 2.1 min.", "Its runs, timed or not, include those on the perfect crystal, and the semilocal search for the defect's structures."]}}